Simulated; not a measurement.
{"formula": "Cs2Tl3Br5", "space_group": "C2/m", "property": "lattice thermal conductivity", "of": {"temperature_K": 300}, "method": {"name": "harmonic phonons by finite displacements in r²SCAN+rVV10", "program": "Our DFT code for the forces and phonopy 4.13 for the interpolation, with our own scripts for the force constants and sums", "known_error": "In our tests of r²SCAN, 11 of 136 crystals with a measured structure had an imaginary mode, and in 7 crystals whose lowest mode was at 20i to 73i cm⁻¹, VASP's lay within 9 cm⁻¹ of it."}, "notes": ["Wavevectors q are in the reciprocal axes of the conventional cell.", "The vibrations are calculated without spin–orbit coupling, which can shift them with such heavy atoms.", "The remaining notes are on the crystal's structure and ground state.", "Without spin–orbit coupling, the gap in r²SCAN+rVV10 of a halide of Tl or Pb is typically about 10% too narrow.", "With spin–orbit coupling a gap in r²SCAN+rVV10 is usually too narrow, so it needn't be nearer the real one than the gap without."], "values": {"conductivity_W_per_m_K": null}, "structure": {"cell": {"a": 17.483, "b": 4.639, "c": 12.357, "beta": 126.57}, "sites": [["Cs", "4i", 0.1669, 0, 0.7655], ["Tl", "2a", 0, 0, 0], ["Tl", "4i", 0.387, 0, 0.6304], ["Br", "2d", 0, 0.5, 0.5], ["Br", "4i", 0.2061, 0, 0.304], ["Br", "4i", 0.4041, 0, 0.08]], "relaxed_in": "r²SCAN+rVV10", "starting_structure": "a calculated one from the Alexandria database"}, "ground_state": {"method": "r²SCAN+rVV10", "program": "our DFT code", "energy_above_hull_meV_per_atom": 53, "magnetic_order": "none"}, "notes_on_the_results": {"notes": ["No conductivity was calculated, since the Boltzmann equation needs every phonon to be real.", "There are imaginary modes at 2 of the 6 wavevectors that were calculated. The lowest calculated mode is 16i cm⁻¹ at the zone-boundary point q = (1, 0, 0). It has 46% of its kinetic energy on Br, 30% on Tl and 24% on Cs, and moves the atoms mostly along b. Br moves furthest. So the crystal would probably distort at 0 K, unless zero-point motion prevents it. Heat can make such a structure stable, which harmonic phonons can't show."]}, "run_times": {"this_property": ["Our DFT code, r²SCAN+rVV10 single point, 92 runs: from 6 s (10 atoms, 64 k-points) to 41 s (20 atoms, 32 k-points) on 16 vCPUs, summing to 32 min.", "Our DFT code, r²SCAN DFPT permittivity and Born charges with their ground state (10 atoms, 24 k-points, further k-points of its own for the field's response): 19 s on 16 vCPUs (Intel Xeon).", "phonopy, phonon spectrum and thermal properties from given force constants (10 atoms): 3 s on 4 vCPUs (AMD EPYC).", "phonopy, phonon density of states from given force constants (10 atoms): 2 s on 4 vCPUs (AMD EPYC).", "Together these used 8.7 vCPU-hours."]}}